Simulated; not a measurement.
{"formula": "HgCrO4", "space_group": "P2_1/c", "property": "orbital make-up of the electronic states", "method": {"name": "r²SCAN, with Löwdin's projections of the states", "program": "our DFT code", "known_error": "In our tests on 61 crystals, our DFT code and VASP agreed within 0.05 eV on a centre and 1 point on a share nine times in ten, but another choice of orbitals often changes a share by 10 to 60% of itself, and typically moves a centre by 0.1 eV, or by 0.3 for an early metal's d and 0.7 for a metal's p."}, "notes": ["Our DFT code projects the states on free atoms' orbitals, made orthogonal by Löwdin's method, and our own script averages over energy, so counts and shares are approximate.", "A shell's centre is the mean energy of the middle 80% of its filled states, over all its element's atoms, and its marks are the means around their 10% and 90% points. Its count includes its share of the bonds, so a formally empty shell has one too.", "What a shell has below the lowest energy that is counted, as in the 2s bands of N, O and F, is left out, so its count can be short.", "Energies are from the valence-band top, and states are counted down to −12 eV, or −17 for Hg 5d. A shell may have gaps between its marks, so its centre is a mean and needn't be a level. Weight in a distant band can pull a mark far out, and the centre too.", "The shares of the highest filled and the lowest empty state are means over any states that are degenerate with them. Those within 0.3 eV can differ, since a flatter band nearby can outweigh that state.", "The rest of the states lies in shells that aren't named, such as most elements' outer s, or in no orbital, as between the atoms. Most metals' empty p shells aren't projected on, so their neighbours' counts and shares take in part of that weight.", "These states are calculated without spin–orbit coupling, which would split Hg 5d.", "The remaining notes are on the crystal's structure and ground state.", "The gap in r²SCAN is typically 20 to 30% too narrow, by our tests."], "structure": {"cell": {"a": 5.502, "b": 8.553, "c": 8.868, "beta": 123.84}, "sites": [["Hg", "4e", 0.0898, 0.0376, 0.3372], ["Cr", "4e", 0.386, 0.6885, 0.6628], ["O", "4e", 0.1991, 0.6417, 0.1083], ["O", "4e", 0.2294, 0.5723, 0.4929], ["O", "4e", 0.2819, 0.2212, 0.7782], ["O", "4e", 0.4003, 0.6089, 0.841]], "relaxed_in": "r²SCAN", "starting_structure": "a calculated one from the Materials Project"}, "values": {"filled_shells": {"Hg 5d": {"electrons_per_atom": 9.8, "centre_eV": -4.91, "lower_mark_eV": -6.2, "upper_mark_eV": -2.3}, "Cr 3d": {"electrons_per_atom": 3.9, "centre_eV": -3.89, "lower_mark_eV": -5.6, "upper_mark_eV": -2.5}, "O 2p": {"electrons_per_atom": 4.7, "centre_eV": -2.59, "lower_mark_eV": -5.4, "upper_mark_eV": -0.6}}, "shares_within_0.3_eV_of_the_valence_band_top_percent": {"O 2p": 78, "Hg 5d": 16, "Cr 3d": 2, "the rest": 4}, "shares_within_0.3_eV_of_the_conduction_band_bottom_percent": {"Cr 3d": 48, "O 2p": 27, "Hg 5d": 1, "the rest": 24}, "shares_of_the_highest_filled_state_percent": {"O 2p": 79, "Hg 5d": 17, "Cr 3d": 1, "the rest": 3}, "shares_of_the_lowest_empty_state_percent": {"Cr 3d": 48, "O 2p": 27, "Hg 5d": 1, "the rest": 24}}, "ground_state": {"method": "r²SCAN", "program": "our DFT code", "energy_above_hull_meV_per_atom": 0, "magnetic_order": "none"}, "run_times": {"this_property": ["Our DFT code, r²SCAN single point with density of states (24 atoms, 60 k-points, 560-point k-mesh for the density of states): 48 s on 16 vCPUs (AMD EPYC)."]}}